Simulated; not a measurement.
{"formula": "Nb2NiRuSn2", "space_group": "I-42d", "property": "Raman spectrum", "method": {"name": "harmonic modes at Γ, from force constants, Born charges and Raman tensors by perturbation theory in r²SCAN, with Placzek's formula for a powder's areas at 532 nm and 300 K, off resonance", "program": "The DFT code, with our own scripts for the modes, their symmetries and their areas", "known_error": "In our tests on 40 insulators, half of 110 measured Raman lines were met within 1.4%, and nine in ten within 7%."}, "notes": ["Strongest means of largest area. Widths aren't calculated, and a narrow line may stand taller.", "Stability away from Γ wasn't calculated.", "The values leave out spin–orbit coupling.", "The remaining notes are on the crystal's structure and ground state.", "In an intermetallic compound, boride, carbide or silicide of a transition metal, the gap in r²SCAN can be too wide as well as too narrow."], "caution": "Some of these results are doubtful; see the notes after them.", "structure": {"cell": {"a": 6.085, "c": 12.134}, "sites": [["Nb", "8d", 0.2532, 0.25, 0.125], ["Ni", "4a", 0, 0, 0], ["Ru", "4b", 0, 0, 0.5], ["Sn", "8d", 0.7626, 0.25, 0.125]], "relaxed_in": "r²SCAN", "starting_structure": "a calculated one from the Open Quantum Materials Database"}, "values": {"lines_allowed_by_symmetry": 20, "strongest_line_cm-1": null, "strongest_line_percent_of_area": null, "strongest_line_efficiency_1e-9_per_cm_per_sr": null, "total_efficiency_1e-9_per_cm_per_sr": null, "lines": [{"frequency_cm-1": 101, "symmetry": "B2", "area_percent_of_strongest": null, "kinetic_energy_and_motion": "Sn 65%, Nb 20%"}, {"frequency_cm-1": 104, "symmetry": "E", "area_percent_of_strongest": null, "kinetic_energy_and_motion": "Sn 62%, Nb 21%"}, {"frequency_cm-1": 107, "symmetry": "B1", "area_percent_of_strongest": null, "kinetic_energy_and_motion": "Sn 64%, Nb 23%"}, {"frequency_cm-1": 121, "symmetry": "A1", "area_percent_of_strongest": null, "kinetic_energy_and_motion": "Sn 68%, Nb 32%"}, {"frequency_cm-1": 139, "symmetry": "E", "area_percent_of_strongest": null, "kinetic_energy_and_motion": "Sn 80%"}, {"frequency_cm-1": 177, "symmetry": "B2", "area_percent_of_strongest": null, "kinetic_energy_and_motion": "Nb 51%, Ru 28%, Ni 18%"}, {"frequency_cm-1": 177, "symmetry": "B1", "area_percent_of_strongest": null, "kinetic_energy_and_motion": "Nb 52%, Ru 25%, Ni 22%"}, {"frequency_cm-1": 179, "symmetry": "E", "area_percent_of_strongest": null, "kinetic_energy_and_motion": "Nb 74%, Ru 17%"}, {"frequency_cm-1": 189, "symmetry": "E", "area_percent_of_strongest": null, "kinetic_energy_and_motion": "Nb 62%, Ni 17%"}, {"frequency_cm-1": 195, "symmetry": "B2", "area_percent_of_strongest": null, "kinetic_energy_and_motion": "Nb 51%, Sn 47%"}, {"frequency_cm-1": 196, "symmetry": "E", "area_percent_of_strongest": null, "kinetic_energy_and_motion": "Nb 60%, Sn 38%"}, {"frequency_cm-1": 211, "symmetry": "E", "area_percent_of_strongest": null, "kinetic_energy_and_motion": "Ru 51%, Ni 39%"}, {"frequency_cm-1": 230, "symmetry": "E", "area_percent_of_strongest": null, "kinetic_energy_and_motion": "Ni 34%, Sn 31%, Nb 25%"}, {"frequency_cm-1": 232, "symmetry": "B2", "area_percent_of_strongest": null, "kinetic_energy_and_motion": "Ru 43%, Nb 23%, Ni 18%"}, {"frequency_cm-1": 234, "symmetry": "E", "area_percent_of_strongest": null, "kinetic_energy_and_motion": "Ni 58%"}, {"frequency_cm-1": 236, "symmetry": "A1", "area_percent_of_strongest": null, "kinetic_energy_and_motion": "Nb 68%, Sn 32%"}, {"frequency_cm-1": 237, "symmetry": "B1", "area_percent_of_strongest": null, "kinetic_energy_and_motion": "Sn 33%, Ru 32%, Nb 24%"}, {"frequency_cm-1": 241, "symmetry": "B2", "area_percent_of_strongest": null, "kinetic_energy_and_motion": "Ni 47%, Sn 29%, Nb 22%"}, {"frequency_cm-1": 242, "symmetry": "E", "area_percent_of_strongest": null, "kinetic_energy_and_motion": "Ru 52%, Ni 26%, Sn 19%"}, {"frequency_cm-1": 248, "symmetry": "B1", "area_percent_of_strongest": null, "kinetic_energy_and_motion": "Ni 63%, Ru 36%"}], "optical_modes_by_where_symmetry_allows_them": {"Raman": "2A1 + 4B1", "Raman and infrared": "5B2 + 9E", "neither Raman nor infrared": "4A2"}, "mean_electronic_permittivity": 24.43}, "ground_state": {"method": "r²SCAN", "program": "dft", "energy_above_hull_meV_per_atom": 0, "magnetic_order": "none"}, "notes_on_the_results": {"notes": ["In r²SCAN the least direct gap is only 0.66 eV, under our limit of 0.7 eV, below which a response of third order depends strongly on the gap, and may not be converged. So the lines' areas are unsettled, and nothing that rests on them counts as a value.", "By the unsettled areas, the line of largest area, at 196 cm⁻¹ and of symmetry E, has an efficiency of 8719 × 10⁻⁹ per cm and steradian, and 25% of the area of all the transverse lines. Together, they have 35187 × 10⁻⁹ per cm and steradian.", "The line at 195 cm⁻¹ is 77% as strong as the strongest, so the calculation's error could make them change places.", "A spectrum might not resolve the strongest and the line at 195.2 cm⁻¹. As one line, they would have an efficiency of 15447 × 10⁻⁹ per cm and steradian, but only vibrations that symmetry makes equal count as one line here.", "With a least direct gap of only 0.66 eV in r²SCAN, the Raman strengths are rough, and in our test a gap of 1.2 eV gave ZnO the wrong strongest line. They grow fast as a gap narrows, so any error in the gap shows in them, and a laser of 2.33 eV that is near the real gap, or above it, gives other strengths, by resonance.", "Polar modes are given at their transverse frequencies, with only the Raman area that is scattered within about 15 cm⁻¹ of those. Their longitudinal and oblique waves scatter at other frequencies, up to 279 cm⁻¹, and are left out of the lines, the total and the shares."]}, "run_times": {"this_property": ["r²SCAN DFPT Γ-point phonons, permittivity and Born charges with their ground state (12 atoms, 200 k-points, further k-points of its own for the field's response): 2.6 min on 16 vCPUs (AMD EPYC).", "r²SCAN DFPT Raman tensors and χ⁽²⁾ with their ground state (12 atoms, 4×4×4 k-mesh, 9×9×9 k-mesh for the density and further k-points of its own for the field's response): 8.8 min on 16 vCPUs (Intel Xeon).", "Together these used 3.0 vCPU-hours."]}}